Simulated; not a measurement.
{"formula": "Tl2Cu2ZrSe4", "space_group": "C2/m", "property": "electric field gradients and quadrupole couplings", "method": {"name": "r²SCAN", "program": "dft", "known_error": "In our tests on 74 crystals, 83 quadrupole couplings of various elements lay typically 10% from the measured ones, and within 25% four times in five, though small ones can be far off."}, "notes": ["The gradients are for atoms at rest. Vzz is the tensor's principal value of largest size. A coupling is the size of eQVzz/h, for the isotope's tabulated quadrupole moment Q (Stone, IAEA, INDC(NDS)-0833, 2021). A site's number counts its element's sites in the structure's order.", "Spin–orbit coupling is left out, which can move the gradients at and beside Tl. In our tests it moved some heavy elements' by next to nothing, and Bi's in Bi₂Se₃ by over half.", "We haven't compared a gradient at Tl with measurement, so the known error doesn't cover it.", "The remaining notes are on the crystal's structure and ground state.", "r²SCAN puts Cu's and Ag's filled d levels too high, so such a compound's gap is typically 0.6 to 1.1 eV too narrow, and can close."], "values": {"sites": {"Tl": {"Vzz_1e21_V_per_m2": -4.44, "asymmetry": 0.22}, "Cu": {"Vzz_1e21_V_per_m2": 1.1, "asymmetry": 0.38, "Vzz_axis": "at 20° to its shortest bond (to Se)", "isotope": "63Cu", "quadrupole_coupling_size_MHz": 5.87, "highest_NQR_line_MHz": 3.01}, "Zr": {"Vzz_1e21_V_per_m2": -2.68, "asymmetry": 0.56, "isotope": "91Zr", "quadrupole_coupling_size_MHz": 11.4, "highest_NQR_line_MHz": 3.24}, "Se1": {"Vzz_1e21_V_per_m2": 5.98, "asymmetry": 0.44}, "Se2": {"Vzz_1e21_V_per_m2": 3.79, "asymmetry": 0.35}}}, "structure": {"cell": {"a": 14.376, "b": 3.921, "c": 7.968, "beta": 108.67}, "sites": [["Tl", "4i", 0.1391, 0, 0.5739], ["Cu", "4i", 0.3173, 0, 0.0129], ["Zr", "2a", 0, 0, 0], ["Se", "4i", 0.1962, 0, 0.1816], ["Se", "4i", 0.4815, 0, 0.2248]], "relaxed_in": "r²SCAN", "starting_structure": "a calculated one from the Alexandria database"}, "ground_state": {"method": "r²SCAN", "program": "dft", "energy_above_hull_meV_per_atom": 3, "magnetic_order": "none"}, "notes_on_the_results": {"notes": ["By Löwdin's projections, Cu's d orbitals hold 9.78 electrons, and dxy + dx²−y² − (dxz + dyz)/2 − dz² is +0.03, with z along the axis of Vzz. These counts move charge from anions to cations, so they compare only between sites with like neighbours, and to about 0.03 electron. A positive imbalance makes Vzz more positive, but uneven p orbitals, which aren't counted, often outweigh it."]}, "run_times": {"this_property": ["r²SCAN single point with electric field gradients (9 atoms, 200 k-points): 25 s on 4 vCPUs (AMD EPYC).", "r²SCAN single point (9 atoms, 200 k-points): 30 s on 4 vCPUs (AMD EPYC).", "Together these used 3.7 vCPU-minutes."]}}